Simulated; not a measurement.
{"formula": "SrMnRhO6", "space_group": "P312", "property": "lattice thermal conductivity", "of": {"temperature_K": 300}, "method": {"name": "the phonons' Boltzmann equation with three-phonon, four-phonon and isotope scattering but none by electrons or spins, and wave-like tunnelling between branches, on forces from r²SCAN", "program": "The DFT code, phono3py 4.13 and FourPhonon 1.3, with our own scripts for the force constants", "known_error": "In our test of r²SCAN near 300 K on 44 crystals that are bonded in three dimensions, it lay typically 13% above single crystals' measured values and 50% above polycrystals', and one in ten was off by a factor of 2. None of those was a metal or a magnet, or held hydrogen."}, "notes": ["The crystal is taken as perfectly ordered, and any mixing of its elements on one kind of site, as in a solid solution, would usually lower the conductivity, and greatly if their masses differ widely.", "The conductivity is a mean over directions, for the perfect lattice as it is at 0 K, whether or not that survives to this temperature.", "The force constants were fitted to the forces in 158 randomly displaced supercells, without the long-range forces of Born charges, which need a gap.", "The forces are those of the ferrimagnetic state that was calculated, at 0 K. Heat that the spins carry is left out, and so is their scattering of phonons. That scattering would lower the lattice's part, above all where the spins are disordered.", "In r²SCAN the crystal has no gap, or one of under 0.1 eV. Heat that electrons carry, which is most of a good metal's, is left out, and so is their scattering of phonons. In our test, InAs, InSb and black phosphorus, whose calculated gaps are under 0.1 eV, came within 13% of their measured conductivities. Cu, TiC and θ-TaN came within 15% of the lattice's part in published calculations that have that scattering, but W was 4 times as high. Al was about 2 to 3.5 times as high as published even without it. TiN, HfN, TaC and NbC, which were checked for their high values, were 4 to 9 times as high as published lattice parts.", "The strongest bonds set the cubic forces' share, which says little of a loosely held atom.", "The carriers' medians are weighted by the heat that each mode carries, and that of the free path needn't be the product of the other two. These medians follow whichever modes still carry the heat, so more scattering can raise them.", "The carriers' speed along a direction is only its part that way, and the figures that name no direction are of the mean.", "Branches are counted from the lowest at each wavevector.", "The phonons' mesh has 1,089 wavevectors, and a listed mode's share of the heat is that of all its equivalent wavevectors together. The modes nearest Γ also stand for the longer waves that the mesh misses, so their shares, and those of the lowest frequencies, depend on the mesh.", "Tunnelling between branches is in the conductivity, and is left out of the shares of the heat and of the medians.", "The heat capacity and the diffusivity too are the vibrations' alone.", "The supercells' electrons are smeared by 0.2 eV, which weakens any anomaly that comes from the Fermi surface.", "Wavevectors q are in the reciprocal axes of the conventional cell.", "The remaining notes are on the crystal's structure and ground state.", "r²SCAN can choose the wrong magnetic order, or give one to a crystal that really has none."], "caution": "The crystal's structure or ground state is in some doubt; see the notes after the results.", "values": {"conductivity_W_per_m_K": 6.4, "conductivity_by_axis_W_per_m_K": {"a": 7.7, "b": 7.7, "c": 3.8}, "isotopically_pure_conductivity_W_per_m_K": 6.4, "conductivity_in_100_nm_grains_W_per_m_K": 4.9, "conductivity_by_axis_within_one_100_nm_grain_W_per_m_K": {"a": 6.1, "b": 6.1, "c": 2.7}, "frequency_below_which_heat_is_carried_in_100_nm_grains_cm-1": {"50%": 87, "90%": 296}, "percent_of_heat_by_the_lowest_three_branches_in_100_nm_grains": 65, "lattice_thermal_diffusivity_mm2_per_s": 2.7, "isochoric_heat_capacity_MJ_per_m3_K": 2.39, "heat_carriers": {"median_free_path_nm": 17, "median_speed_km_per_s": 2.7, "median_lifetime_ps": 6.6, "percent_of_heat_capacity_that_carries_half_the_heat": 3.1}, "heat_carriers_along_the_best_direction": {"median_speed_km_per_s": 2.2, "median_lifetime_ps": 6.2, "percent_of_heat_capacity_that_carries_half_the_heat": 2.0}, "heat_carriers_along_the_worst_direction": {"median_speed_km_per_s": 1.9, "median_lifetime_ps": 9.7, "percent_of_heat_capacity_that_carries_half_the_heat": 0.7}, "frequency_below_which_heat_is_carried_cm-1": {"50%": 75, "90%": 265}, "percent_of_heat_by_frequency_cm-1": {"0 to 50": 23, "50 to 100": 46, "100 to 150": 9, "150 to 200": 9, "200 to 250": 2, "250 to 300": 3, "300 to 350": 4, "over 350": 3}, "percent_of_heat_by_branch": {"1": 21, "2": 24, "3": 26, "4": 3, "5": 1, "6": 8, "7 to 27": 17}, "modes_that_carry_the_most_heat": [{"branch": 3, "at": "q = (1/11, 0, 0)", "equivalent_wavevectors": 6, "frequency_cm-1": 47, "speed_km_per_s": 6.5, "lifetime_ps": 31, "percent_of_heat": 7.1}, {"branch": 3, "at": "q = (1/11, 0, 1/9)", "equivalent_wavevectors": 12, "frequency_cm-1": 56, "speed_km_per_s": 5.9, "lifetime_ps": 11, "percent_of_heat": 3.8}, {"branch": 2, "at": "q = (1/11, 0, 1/9)", "equivalent_wavevectors": 12, "frequency_cm-1": 30, "speed_km_per_s": 3.3, "lifetime_ps": 26, "percent_of_heat": 2.7}, {"branch": 3, "at": "q = (0, 0, 1/9)", "equivalent_wavevectors": 2, "frequency_cm-1": 33, "speed_km_per_s": 4.7, "lifetime_ps": 61, "percent_of_heat": 2.7}, {"branch": 1, "at": "q = (1/11, 0, 1/9)", "equivalent_wavevectors": 12, "frequency_cm-1": 29, "speed_km_per_s": 3.3, "lifetime_ps": 24, "percent_of_heat": 2.6}, {"branch": 3, "at": "q = (1/11, 1/11, 0)", "equivalent_wavevectors": 6, "frequency_cm-1": 77, "speed_km_per_s": 5.6, "lifetime_ps": 12, "percent_of_heat": 1.5}, {"branch": 2, "at": "q = (1/11, 1/11, 0)", "equivalent_wavevectors": 6, "frequency_cm-1": 40, "speed_km_per_s": 3.4, "lifetime_ps": 25, "percent_of_heat": 1.2}, {"branch": 3, "at": "q = (1/11, 0, 2/9)", "equivalent_wavevectors": 12, "frequency_cm-1": 74, "speed_km_per_s": 4.3, "lifetime_ps": 7.4, "percent_of_heat": 1.0}], "heat_capacity_weighted_anharmonic_linewidth_percent_of_frequency": 1.4, "cubic_forces_at_classical_thermal_displacements_percent_of_harmonic": 16, "four_phonon_percent_of_heat_carrying_phonons_scattering": 6, "tunnelling_percent_of_conductivity": 3}, "structure": {"cell": {"a": 5.054, "c": 5.34}, "sites": [["Sr", "1a", 0, 0, 0], ["Mn", "1d", "1/3", "2/3", 0.5], ["Rh", "1f", "2/3", "1/3", 0.5], ["O", "6l", 0.0074, 0.3835, 0.6963]], "relaxed_in": "r²SCAN", "starting_structure": "a calculated one from the Alexandria database"}, "ground_state": {"method": "r²SCAN", "program": "dft", "energy_above_hull_meV_per_atom": 80, "magnetic_order": "ferrimagnetic"}, "notes_on_the_results": {"notes": ["The conductivity would be 7% higher without four-phonon scattering, and unchanged in the relaxation-time approximation.", "Our own correction for the longest sound waves, which phono3py's mesh samples poorly, gives 9% of the conductivity.", "The grains' walls are taken to scatter every phonon. The conductivity in grains includes 0.21 W/(m K) of tunnelling, which was calculated again with the walls' scattering added to the modes' widths. The values by axis within one grain include tunnelling.", "Tunnelling isn't calculated again for the mean values without four-phonon scattering and with one isotope of each element, but is held at 0.21 W/(m K).", "By the fitted force constants, the lowest optical mode at Γ is 125 cm⁻¹, moving the atoms mostly perpendicular to c, with 74% of its kinetic energy on Sr, 11% on Rh and 10% on O; and the lowest mode of the waves that double the cell, at L, is 45 cm⁻¹, moving the atoms mostly perpendicular to c, with 43% of its kinetic energy on Sr, 26% on O, 21% on Rh and 10% on Mn. A mode can be low because its atoms are heavy, so these shares needn't show which atom is held most loosely.", "A separate calculation of its harmonic spectrum, by frozen waves, found no imaginary mode at its own wavevectors.", "The remaining notes are on the crystal's structure and ground state.", "Without a U, the gap in r²SCAN of a compound with moments on an open d shell can be several times too narrow.", "The ground state leaves out spin–orbit coupling, which is strong on Rh, and can change or remove the moments, and with them the order and any gap."]}, "run_times": {"this_property": ["Drawing of randomly displaced supercells: 1 s on 4 vCPUs (AMD EPYC).", "r²SCAN single point, 162 runs (spin-polarised): from 16 s (27 atoms, 45 k-points) to 2.0 min (45 atoms, 98 k-points) on 16 vCPUs (AMD EPYC), summing to 1.8 h.", "phono3py and FourPhonon, phonon Boltzmann transport with three-phonon scattering and randomly sampled four-phonon processes, after a fit of force constants to given forces (9 atoms, 1,089 three-phonon q-points): 4.8 min on 16 vCPUs (Intel Xeon).", "Together these used 30 vCPU-hours."]}}